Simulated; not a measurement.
{"formula": "Rb3Lu(PO4)2", "space_group": "P-3m1", "property": "refractive index and optical absorption", "method": {"name": "r²SCAN by independent particles, moved to HSE06's gap, without excitons, local fields, phonons or spin–orbit coupling", "program": "dft", "known_error": "In our tests on 54 crystals with direct gaps over 1.2 eV, it missed the refractive index measured below the gap by 3% on average, while Abbe numbers were about a quarter too high, and absorption near the edge was often only half the measured."}, "notes": ["r²SCAN puts lutetium's filled 4f level too high, so it may form the valence top here or mix into it, where a real crystal's doesn't.", "The onsets share the error of HSE06's gap. In our tests on 19 crystals other than halides to which it gave over 6 eV, HSE06 missed the measured gap, mostly an edge of absorption, by 0.65 eV on average, and was usually too narrow.", "Coordinates of k are in the reciprocal axes of the conventional cell.", "The remaining notes are on the crystal's structure and ground state.", "The gap in r²SCAN is typically 20 to 30% too narrow, by our tests."], "structure": {"cell": {"a": 5.644, "c": 8.08}, "sites": [["Rb", "1a", 0, 0, 0], ["Rb", "2d", "1/3", "2/3", 0.2467], ["Lu", "1b", 0, 0, 0.5], ["P", "2d", "1/3", "2/3", 0.7221], ["O", "2d", "1/3", "2/3", 0.9097], ["O", "6i", 0.1841, 0.8159, 0.6563]], "relaxed_in": "r²SCAN", "starting_structure": "a calculated one from the Materials Project"}, "values": {"refractive_index_at_long_wavelengths": 1.63, "electronic_permittivity": 2.66, "refractive_index_at_589_nm": 1.64, "refractive_index_at_589_nm_by_polarisation": {"across c": 1.65, "along c": 1.64}, "birefringence_at_long_wavelengths": 0.011, "birefringence_at_589_nm": 0.012, "abbe_number": 70, "onset_of_direct_absorption_at_1_per_μm_eV": 7.54, "onset_above_band_gap_eV": 0.99, "onset_of_direct_absorption_at_10_per_μm_eV": 7.92, "direct_absorption_at_589_nm_per_μm": 0, "efficiency_of_an_ideal_solar_cell_0.5_μm_thick_by_direct_absorption_percent": 0.0}, "ground_state": {"method": "r²SCAN", "program": "dft", "energy_above_hull_meV_per_atom": 0, "magnetic_order": "none"}, "notes_on_the_results": {"notes": ["Every transition is moved up by 0.99 eV, which makes the least direct gap 6.74 eV, as in HSE06. The band gap in HSE06 is 6.55 eV, and without phonons nothing is absorbed between the two.", "The transition across r²SCAN's least direct gap, at a point near k = (0, 0, 0.05), is weak: its Kane energy 2|p|²/m is 0.03 eV, as a mean over polarisations (0.05 across c and 0.00 along c). That is summed over the 2 transitions within about 0.03 eV of the lowest. The first transition at that point whose mean Kane energy is 1 eV or more lies 0.82 eV higher.", "Direct absorption that is under 1 per μm, but can still matter in a thick piece, begins at the least direct gap of 6.74 eV.", "Some polarisation reaches 1 per μm at 7.53 eV, and at 7.80 eV all of them do, a spread of 0.26 eV. By axis, it is first reached at 7.53 eV across c and 7.80 eV along c.", "Up to 14 eV, the mean ε₂, smoothed, has 5 peaks, of which the lowest in energy and the most prominent are 2.5 at 8.6 eV, 2.6 at 9.4 eV, 2.8 at 11.4 eV and 2.1 at 12.8 eV."]}, "run_times": {"this_property": ["HSE06 single point with band energies (14 atoms, 36 k-points, bands at 4 k-points): 18 s on 16 vCPUs (AMD EPYC).", "r²SCAN single point with independent-particle optics, 2 runs (14 atoms, 100 k-points): 10 s (1 k-point for the optics, 37 empty bands) and 4.8 min (55 empty bands) on 4 vCPUs.", "Together these used 24 vCPU-minutes."]}}